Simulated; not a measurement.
{"formula": "Sc2MnZn3", "space_group": "P6_3/mmc", "property": "optical response and colour of a metal", "method": {"name": "r²SCAN", "program": "dft", "known_error": "In our tests on 21 metals, its reflectance near 633 nm missed the measured one by 4 percentage points in the median, but by 19 to 28 in copper, TiN and AuAl₂, and in an earlier test by 38 in VN."}, "notes": ["The spectrum is that of independent particles, without local fields or spin–orbit coupling. The free electrons' damping isn't calculated, but taken as 0.1 eV. The transitions between bands are smeared by 0.1 eV, and their lifetimes, which would smooth peaks and dips, are left out.", "A reflectance is a flat surface's at normal incidence, and the colour is that of its mirror reflection in daylight. They and ε are means over polarisations. The film is free-standing and has that mean ε, and the sunlight is AM1.5G. The sphere is far smaller than the wavelength, and a value for a range is a mean over photon energy.", "These are the figures of the magnetic order that is given, and can change much with that order. The plasma energy and colour can be far off if the moments are false.", "The lowest plasmon is taken as the first energy at which ε₁ rises through zero with an ε₂ under 2, or under 5 if that zero is sharp. The strongest peak of energy loss can lie far higher. Over 8 eV ε₁ often grazes zero, so the plasmon can be many eV wide, and another zero could have counted. Its energy hasn't been tested against measurement.", "The remaining notes are on the crystal's structure and ground state.", "r²SCAN can give a metal moments that are too large, or that the real one lacks, and can choose the wrong order."], "structure": {"cell": {"a": 5.237, "c": 8.502}, "sites": [["Sc", "4f", "1/3", "2/3", 0.0617], ["Mn", "2a", 0, 0, 0], ["Zn", "6h", 0.8307, 0.6614, 0.25]], "relaxed_in": "r²SCAN", "starting_structure": "a calculated one from the Alexandria database"}, "values": {"unscreened_plasma_energy_of_free_electrons_eV": 3.94, "least_unscreened_plasma_energy_over_polarisations_eV": 3.01, "polarisation_of_plasmon_and_onset": "across c", "lowest_plasmon_eV": 13.62, "interband_onset_eV": null, "reflectance_percent": {"450 nm": 46, "550 nm": 54, "633 nm": 60, "650 nm": 61}, "permittivity_at_633_nm": {"ε1": -6.8, "ε2": 15}, "interband_ε2": {"0.5 eV": 56, "0.75 eV": 39, "1 eV": 35, "1.25 eV": 30, "1.5 eV": 21, "2 eV": 14, "3 eV": 8.7, "5 eV": 8.9}, "plasmonic_quality_−ε1/ε2_at_633_nm": 0.46, "colour_CIELAB": {"L*": 79, "a*": 2, "b*": 9, "C*": 9}, "sunlight_absorbed_by_an_opaque_piece_percent": 40, "daylight_through_a_10_nm_film_percent": 34, "width_of_hyperbolic_range_eV": 0.0, "absorption_of_a_small_sphere_in_water_um2_per_um3": {"400 to 700 nm": 23, "700 to 1350 nm": 5.5}, "mean_interband_ε2_from_800_to_2500_nm": 35}, "ground_state": {"method": "r²SCAN", "program": "dft", "energy_above_hull_meV_per_atom": 6, "magnetic_order": "ferromagnetic"}, "notes_on_the_results": {"notes": ["The free electrons' plasma energy is 3.94 eV (4.3 across c and 3.0 along c). The plasmon is given for light polarised across c, where the crystal conducts best. That polarisation's ε₁ first rises through zero at 3.77 eV, but with an ε₂ of 7.7 that is too damped to count as a plasmon. The lowest zero that is sharp, or has little loss, is the plasmon at 13.62 eV.", "Up to 8 eV, the mean ε₂ of the transitions between bands has a local peak of 11 at 5.6 eV. For light polarised across c, the ε₂ of the transitions between bands is already over 1 at 0.3 eV, the lowest energy that is looked at, so no onset is given. A clear window, in which it stays under 1 just above the plasmon, is looked for only where the plasmon lies under 5 eV.", "At 633 nm, depending on the polarisation, it reflects 62% across c and 56% along c, a contrast of 6 points.", "Between 0.5 and 5 eV, a small sphere of it in water absorbs with its most prominent peak at 4.20 eV, where its cross-section for each volume is 54 μm² per μm³ and ε is −0.14 + 5.8i for the polarisation that absorbs most. The sphere's plasmon needs ε₁ near −3.5 and a small ε₂.", "From 3.78 eV to 4.07 eV, ε₁ is negative for one polarisation and positive for another, and that is the widest of several such stretches. But to count as hyperbolic it has to be larger in size than ε₂ in both, and no such range is 0.05 eV wide. Within that stretch it comes nearest at 3.92 eV, where ε is 0.24 + 7.7i across c and −0.80 + 7.6i along c."]}, "run_times": {"this_property": ["r²SCAN single point with independent-particle optics (12 atoms, 864 k-points, 169 bands, k·p interpolation between the k-points, spin-polarised): 98 s on 16 vCPUs (AMD EPYC)."]}}